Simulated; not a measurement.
{"series": "A metal's adatom takes a ligand from the terrace and desorbs (the metal and its face: Ta on Ta(110); the element that it takes: Cl; its other ligands, which are O atoms: 1; the atoms of that element on the cell's terrace: 6)", "what_changes": "the atoms of that element that it already has", "about": "These values are gathered from the members' own records, and the series may have further members that aren't given here. A pair of members is compared in the methods that have both. The methods disagree on it if two put it in opposite orders, each by more than any stated margin, and it's otherwise too close to tell if one is within that margin. Signs are counted likewise. A percentage is null where the mean size is within the margin. Agreement between methods doesn't show that they're right.", "quantities": [{"quantity": "the barrier to the ligand's uptake, from the lowest earlier minimum, in eV", "methods_and_checks": ["Plane-wave PAW DFT on slabs in the DFT code, with no zero-point terms. A learned potential proposed the structures, r²SCAN+rVV10 converged them, and any other method is a single point on those. This sort of step hasn't been checked against measurements. In a related check of 14 measured bonds of H, O, Cl and I atoms to metals, r²SCAN+rVV10 overbound by a mean 12% (28% in the four with a halogen), where RPBE erred by 5%. RPBE has no dispersion term, so can put a state that dispersion binds, as it does a large adsorbed molecule, far too high. The methods' agreement is therefore also counted without it. Each member's path starts from just one arrangement. So a difference of several tenths of an eV, or as much as a barrier itself, may only reflect the side from which the ligand comes, or a missed path."], "members": [{"member": "0", "note": "Its own record lists a doubt. The barrier's saddle is that of the approach across the terrace, with the new bond's atoms still 3.7 Å apart. Its path ends 0.37 eV above the lowest adsorbed product found. The new bond forms over another saddle than the barrier's, which r²SCAN+rVV10 puts at +0.24 eV from the surface before the step.", "r²SCAN+rVV10": 0.46, "rev-vdW-DF2": 0.39, "RPBE": 0.29}, {"member": "1", "note": "Its own record lists a doubt. One of its adsorbed product's ligands still sits in a hollow of the terrace. Its path ends 0.19 eV above the lowest adsorbed product found.", "r²SCAN+rVV10": 0.49, "rev-vdW-DF2": 0.48, "RPBE": 0.53}, {"member": "2", "note": "The barrier counts from before a move of 1.8 Å to the path's start, whose own saddle wasn't located. ", "r²SCAN+rVV10": 0.66, "rev-vdW-DF2": 0.54, "RPBE": 0.57}], "agreement": {"margin": 0.03, "all methods but RPBE": {"on_each_member's_sign": {"agree": 3, "disagree": 0}, "on_each_pair's_order": {"agree": 2, "disagree": 0, "too_close_to_tell": 1}}, "all methods": {"on_each_member's_sign": {"agree": 3, "disagree": 0}, "on_each_pair's_order": {"agree": 2, "disagree": 0, "too_close_to_tell": 1}}, "rev-vdW-DF2 against r²SCAN+rVV10": {"on_each_member's_sign": {"agree": 3, "disagree": 0}, "on_each_pair's_order": {"agree": 2, "disagree": 0, "too_close_to_tell": 1}, "mean_difference": -0.0667, "mean_absolute_difference_as_percent_of_the_mean_size": 12.4, "mean_absolute_difference_in_changes_between_members_as_percent_of_their_mean_size": 55.0}, "RPBE against r²SCAN+rVV10": {"on_each_member's_sign": {"agree": 3, "disagree": 0}, "on_each_pair's_order": {"agree": 2, "disagree": 0, "too_close_to_tell": 1}, "mean_difference": -0.0733, "mean_absolute_difference_as_percent_of_the_mean_size": 18.6, "mean_absolute_difference_in_changes_between_members_as_percent_of_their_mean_size": 105.0}}}, {"quantity": "the reaction energy of the ligand's uptake, to the lowest adsorbed product found, in eV", "methods_and_checks": ["Plane-wave PAW DFT on slabs in the DFT code, with no zero-point terms. A learned potential proposed the structures, r²SCAN+rVV10 converged them, and any other method is a single point on those. This sort of step hasn't been checked against measurements. In a related check of 14 measured bonds of H, O, Cl and I atoms to metals, r²SCAN+rVV10 overbound by a mean 12% (28% in the four with a halogen), where RPBE erred by 5%. RPBE has no dispersion term, so can put a state that dispersion binds, as it does a large adsorbed molecule, far too high. The methods' agreement is therefore also counted without it."], "members": [{"member": "0", "note": "Its own record lists a doubt.", "r²SCAN+rVV10": -0.28, "rev-vdW-DF2": -0.32, "RPBE": -0.76}, {"member": "1", "note": "Its own record lists a doubt. One of its adsorbed product's ligands still sits in a hollow of the terrace.", "r²SCAN+rVV10": 0.24, "rev-vdW-DF2": 0.24, "RPBE": 0.33}, {"member": "2", "r²SCAN+rVV10": 0.4, "rev-vdW-DF2": 0.31, "RPBE": 0.42}], "agreement": {"margin": 0.03, "all methods but RPBE": {"on_each_member's_sign": {"agree": 3, "disagree": 0}, "on_each_pair's_order": {"agree": 3, "disagree": 0}}, "all methods": {"on_each_member's_sign": {"agree": 3, "disagree": 0}, "on_each_pair's_order": {"agree": 3, "disagree": 0}}, "rev-vdW-DF2 against r²SCAN+rVV10": {"on_each_member's_sign": {"agree": 3, "disagree": 0}, "on_each_pair's_order": {"agree": 3, "disagree": 0}, "mean_difference": -0.0433, "mean_absolute_difference_as_percent_of_the_mean_size": 14.1, "mean_absolute_difference_in_changes_between_members_as_percent_of_their_mean_size": 13.2}, "RPBE against r²SCAN+rVV10": {"on_each_member's_sign": {"agree": 3, "disagree": 0}, "on_each_pair's_order": {"agree": 3, "disagree": 0}, "mean_difference": -0.123, "mean_absolute_difference_as_percent_of_the_mean_size": 64.1, "mean_absolute_difference_in_changes_between_members_as_percent_of_their_mean_size": 83.8}}}, {"quantity": "the desorption energy of the lowest adsorbed product found, in eV", "methods_and_checks": ["Plane-wave PAW DFT on slabs in the DFT code, with no zero-point terms. A learned potential proposed the structures, r²SCAN+rVV10 converged them, and any other method is a single point on those. This sort of step hasn't been checked against measurements. In a related check of 14 measured bonds of H, O, Cl and I atoms to metals, r²SCAN+rVV10 overbound by a mean 12% (28% in the four with a halogen), where RPBE erred by 5%. RPBE has no dispersion term, so can put a state that dispersion binds, as it does a large adsorbed molecule, far too high. The methods' agreement is therefore also counted without it."], "members": [{"member": "0", "note": "Its own record lists a doubt.", "r²SCAN+rVV10": 6.04, "rev-vdW-DF2": 5.65, "RPBE": 4.54}, {"member": "1", "note": "Its own record lists a doubt. One of its adsorbed product's ligands still sits in a hollow of the terrace.", "r²SCAN+rVV10": 5.02, "rev-vdW-DF2": 4.54, "RPBE": 2.9}, {"member": "2", "r²SCAN+rVV10": 4.27, "rev-vdW-DF2": 3.63, "RPBE": 1.55}], "agreement": {"margin": 0.03, "all methods but RPBE": {"on_each_member's_sign": {"agree": 3, "disagree": 0}, "on_each_pair's_order": {"agree": 3, "disagree": 0}}, "all methods": {"on_each_member's_sign": {"agree": 3, "disagree": 0}, "on_each_pair's_order": {"agree": 3, "disagree": 0}}, "rev-vdW-DF2 against r²SCAN+rVV10": {"on_each_member's_sign": {"agree": 3, "disagree": 0}, "on_each_pair's_order": {"agree": 3, "disagree": 0}, "mean_difference": -0.503, "mean_absolute_difference_as_percent_of_the_mean_size": 9.8, "mean_absolute_difference_in_changes_between_members_as_percent_of_their_mean_size": 14.1}, "RPBE against r²SCAN+rVV10": {"on_each_member's_sign": {"agree": 3, "disagree": 0}, "on_each_pair's_order": {"agree": 3, "disagree": 0}, "mean_difference": -2.11, "mean_absolute_difference_as_percent_of_the_mean_size": 41.4, "mean_absolute_difference_in_changes_between_members_as_percent_of_their_mean_size": 68.9}}}, {"quantity": "the reaction energy, to the product in the gas, in eV", "methods_and_checks": ["Plane-wave PAW DFT on slabs in the DFT code, with no zero-point terms. A learned potential proposed the structures, r²SCAN+rVV10 converged them, and any other method is a single point on those. This sort of step hasn't been checked against measurements. In a related check of 14 measured bonds of H, O, Cl and I atoms to metals, r²SCAN+rVV10 overbound by a mean 12% (28% in the four with a halogen), where RPBE erred by 5%. RPBE has no dispersion term, so can put a state that dispersion binds, as it does a large adsorbed molecule, far too high. The methods' agreement is therefore also counted without it."], "members": [{"member": "0", "note": "Its own record lists a doubt.", "r²SCAN+rVV10": 5.75, "rev-vdW-DF2": 5.32, "RPBE": 3.78}, {"member": "1", "note": "Its own record lists a doubt. One of its adsorbed product's ligands still sits in a hollow of the terrace.", "r²SCAN+rVV10": 5.26, "rev-vdW-DF2": 4.78, "RPBE": 3.24}, {"member": "2", "r²SCAN+rVV10": 4.67, "rev-vdW-DF2": 3.94, "RPBE": 1.97}], "agreement": {"margin": 0.03, "all methods but RPBE": {"on_each_member's_sign": {"agree": 3, "disagree": 0}, "on_each_pair's_order": {"agree": 3, "disagree": 0}}, "all methods": {"on_each_member's_sign": {"agree": 3, "disagree": 0}, "on_each_pair's_order": {"agree": 3, "disagree": 0}}, "rev-vdW-DF2 against r²SCAN+rVV10": {"on_each_member's_sign": {"agree": 3, "disagree": 0}, "on_each_pair's_order": {"agree": 3, "disagree": 0}, "mean_difference": -0.547, "mean_absolute_difference_as_percent_of_the_mean_size": 10.5, "mean_absolute_difference_in_changes_between_members_as_percent_of_their_mean_size": 27.8}, "RPBE against r²SCAN+rVV10": {"on_each_member's_sign": {"agree": 3, "disagree": 0}, "on_each_pair's_order": {"agree": 3, "disagree": 0}, "mean_difference": -2.23, "mean_absolute_difference_as_percent_of_the_mean_size": 42.7, "mean_absolute_difference_in_changes_between_members_as_percent_of_their_mean_size": 67.6}}}]}